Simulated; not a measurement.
{"formula": "Sc6Ni2Ga", "space_group": "Immm", "property": "plasma frequency and Fermi velocity", "method": {"name": "r²SCAN", "program": "The DFT code and BoltzTraP2 26.3.1", "known_error": "In our tests on 28 metals, its plasma frequencies missed the measured ones by 13% in the median and were mostly too high, most of all in the magnets Fe and FeSn, at 1.7 and 2.6 times the measured."}, "notes": ["BoltzTraP2 interpolated the bands from 1879 irreducible k-points. The sums over the Fermi surface are at 300 K, without spin–orbit coupling. The plasma frequency is Drude's, unscreened. All electrons are taken to have one mean free path λ, which isn't calculated. Correlations that make electrons heavier are left out."], "values": {"plasma_frequency_eV": 1.56, "rms_fermi_velocity_1e5_m_per_s": 1.48, "resistivity_times_mean_free_path_1e-16_ohm_m2": 33.2, "lowest_plasma_frequency_eV": 1.37, "highest_plasma_frequency_eV": 1.88, "resistivity_times_mean_free_path_along_best_axis_1e-16_ohm_m2": 24.3, "resistivity_times_mean_free_path_along_worst_axis_1e-16_ohm_m2": 41.5}, "structure": {"cell": {"a": 8.741, "b": 8.801, "c": 9.174}, "sites": [["Sc", "8l", 0, 0.2975, 0.2354], ["Sc", "8m", 0.2023, 0, 0.1741], ["Sc", "8n", 0.2825, 0.3171, 0], ["Ni", "4g", 0, 0.1479, 0], ["Ni", "4i", 0, 0, 0.373], ["Ga", "2b", 0, 0.5, 0.5], ["Ga", "2d", 0.5, 0, 0.5]], "relaxed_in": "r²SCAN", "starting_structure": "a calculated one from the Alexandria database"}, "ground_state": {"method": "r²SCAN", "program": "dft", "energy_above_hull_meV_per_atom": 3, "magnetic_order": "none"}, "notes_on_the_results": {"notes": ["The plasma frequency is 1.88 eV along a, 1.38 along b and 1.37 along c, with a root mean square of 1.56. On their own k-mesh, these sums have 0.84 states per eV and atom at the Fermi level.", "The resistivity times λ is 24.3 × 10⁻¹⁶ Ω m² along a, 39.7 along c and 41.5 along b, with a harmonic mean of 33.2."]}, "run_times": {"this_property": ["r²SCAN single point with band energies, 10 runs (18 atoms, 5×5×5 k-mesh): from 16 s (bands at 46 k-points) to 90 s (bands at 939 k-points) on 16 vCPUs (AMD EPYC), summing to 7.7 min.", "BoltzTraP2, band interpolation and Boltzmann transport, 5 runs (18 atoms): from 4 s (9 bands, 46 irreducible k-points) to 21 s (10 bands, 1,879 irreducible k-points) on 4 vCPUs (Intel Xeon), summing to 38 s.", "Together these used 2.1 vCPU-hours."]}}